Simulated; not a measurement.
{"formula": "NdEr3S6", "space_group": "P2_1/m", "property": "point defect", "of": {"defect": "Nd on Er's site", "site": ["Er", "2e", 0.6801, 0.25, 0.0019]}, "method": {"name": "HSE06 supercell at one k-point, with the atoms held where r²SCAN left them after a search in PBEsol, and corrected for its size, with the 4f electrons of Nd held in the core, as many as Nd³⁺ has", "program": "VASP 6.6.1, with our DFT code for the band gap and the permittivities, and pydefect 0.10.1 for the correction", "known_error": "This sort of defect wasn't checked systematically, but donors' levels deeper than 0.1 eV were 0.3 eV from measured ones on average, and anion vacancies' 0.5 eV; any level at which the 4f shell of Nd gains or loses an electron is missing, and so is any charge that needs one."}, "notes": ["An electron that might trap itself beside it wasn't sought. Only the nearest neighbours are listed, so longer bonds may be left out.", "The remaining notes are on the crystal's structure and ground state.", "Nd and Er are calculated as trivalent, with their 4f electrons held in the core, so those moments and levels are left out. Their PAW files are pslibrary's, regenerated with an added f projector that was set by agreement with VASP.", "The gap in r²SCAN is typically 20 to 30% too narrow, by our tests."], "structure": {"cell": {"a": 10.992, "b": 3.952, "c": 11.262, "beta": 108.85}, "sites": [["Nd", "2e", 0.0492, 0.25, 0.1952], ["Er", "2e", 0.1614, 0.25, 0.5868], ["Er", "2e", 0.4412, 0.25, 0.3328], ["Er", "2e", 0.6801, 0.25, 0.0019], ["S", "2e", 0.1186, 0.25, 0.9635], ["S", "2e", 0.3944, 0.25, 0.5584], ["S", "2e", 0.4777, 0.25, 0.1117], ["S", "2e", 0.7343, 0.25, 0.7719], ["S", "2e", 0.8027, 0.25, 0.2513], ["S", "2e", 0.9182, 0.25, 0.5932]], "relaxed_in": "r²SCAN", "starting_structure": "a calculated one from the Materials Project"}, "values": {"host_band_gap_eV": 1.8, "stable_charges": [0], "transition_levels": []}, "ground_state": {"method": "r²SCAN", "program": "our DFT code", "energy_above_hull_meV_per_atom": 0, "magnetic_order_without_4f_moments": "none"}, "notes_on_the_results": {"notes": ["Charges from +2 to −2 were calculated, in a supercell of 60 atoms whose images lie 11.0 Å apart. There, at one mean-value k-point, away from Γ, VASP relaxed 18 defect structures with PBEsol, and then, with r²SCAN, the best at each charge that the defect held. A relaxation stops, often at its first step in the second functional, once it is predicted to gain under 4 meV more in the first or 8 meV in the second, and that gain is counted. One that runs out of steps may have up to 50 meV left. The size correction (after Kumagai and Oba) uses a static permittivity of 14.3 to 16.9 by axis. Of three sites it is on the one that is lowest at a charge of 0, by 0.22 and 0.30 eV in PBEsol. Its other charges were started only there, and on another site its levels may differ.", "VASP then ran HSE06 on one of the defect's structures and on the perfect cell, with the atoms held. Those are the states that were stable in r²SCAN or might become so, and the hybrid hasn't tested any other charge. The valence-band top is the perfect cell's highest level, moved by r²SCAN's step from its k-point to the true top, and the gap of 1.8 eV is HSE06's by our DFT code. The 4f electrons of Nd and Er are held in the core, so any band edge, level or trapping that they would bring is left out.", "The defect is neutral at every Fermi level, with no level found in the gap. No positive state was found to be stable in the gap. No negative state was found to be stable in the gap.", "Counting from the valence-band top, the study from r²SCAN's energies, in the same gap, has no level in the gap.", "At a charge of 0, it has 7 S at 2.77 to 2.97 Å, where Er had 7 S at 2.67 to 2.90 Å."]}, "run_times": {"this_property": ["Our DFT code, r²SCAN single point (20 atoms, 24 k-points): 19 s on 4 vCPUs (Intel Xeon).", "Our DFT code, HSE06 single point (20 atoms, 48 k-points): 1.9 min on 32 vCPUs (AMD EPYC).", "Our DFT code, r²SCAN single point with band energies (20 atoms, 48 k-points, bands at 4 k-points): 24 s on 4 vCPUs (Intel Xeon).", "Our DFT code, r²SCAN DFPT Γ-point phonons, permittivity and Born charges with their ground state (20 atoms, 48 k-points, 336-point k-mesh for the field's response in a reduced basis): 34 min on 16 vCPUs (Intel Xeon).", "pydefect, finite-size charge corrections, 18 runs: 2 to 6 s each on 4 vCPUs (AMD EPYC), summing to 44 s.", "Its runs, timed or not, include those on the perfect crystal, and the semilocal search for the defect's structures."]}}